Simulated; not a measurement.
{"step": "Ru(PhEt)(chd)* → Ru(PhEt)* + chd*", "covered_by": "NH*, 6 in the cell, or 3.8 a nm²", "abbreviations": {"PhEt": "ethylbenzene, C8H10", "chd": "1,3-cyclohexadiene, C6H8"}, "face": "Ru(0001)", "about": "Part of a network of reactions for the thermal atomic layer deposition of Ru on itself. The slab was cut from the crystal at rev-vdW-DF2's lattice (a = 2.711, c = 4.276 Å), and is 6.4 Å thick, with its lowest 50% of atoms held. In rev-vdW-DF2's tests of this slab with Cl, CO and an adatom, a finer k-mesh than the energies' moved an energy of adsorption by up to 0.01 eV (0.5%), a wider cell (where the site was the same) by 0.01 eV (0.6%), and more held layers by 0.07 eV (3.3%), where the percentages are of those energies' mean size.", "method": "Plane-wave PAW DFT in our DFT code. rev-vdW-DF2 made the structures and vibrations, from starts that learned potentials proposed, and r²SCAN+rVV10, optB88-vdW and RPBE are single points on those structures. optB88-vdW is close kin to rev-vdW-DF2, so their agreement shows little. RPBE has no dispersion, so it binds large fragments too weakly, to the slab and to each other. A star marks what is adsorbed. Energies are electronic, with no zero-point energy unless they say so. PET-MAD ran with D3 dispersion. The slab is Ru100, with its lowest 50 atoms held, in a cell of 1.59 nm² by 27.5 Å, with a dipole correction. Its k-mesh is 2×2 shifted for structures and 3×3 shifted for energies, which are extrapolated from a Gaussian smearing of 0.2 eV. Each energy had a search for lower electronic states. rev-vdW-DF2's also tested for a magnet, and the other methods have spin only where it found one. In a bond or a structure the slab's atoms are marked (s) and the layer's (l), and z is from the slab's highest atom under the layer alone. Atoms count as bonded within 1.22 times the sum of their covalent radii plus 0.1 Å, and hollows of different stacking aren't told apart. Wavenumbers are with the slab held still, so by the reduced mass the stretch of a bond to one of its atoms is too low, by up to about half where that atom is much the lighter. The layer is held still too, so the stretch of a heavy atom's bond to one of its light atoms can be several times too low. The layer's copies are spectators, and whatever the equation names is added to them. Every structure has that same count, which stay whole on the slab but are arranged anew, and its energy is taken against the layer alone, as its own search arranged it, which needn't be the lowest way. What is added can squeeze the spectators into the rest of a small cell, which can cost more than on a wide face at this coverage. Only a metal atom that is added, bare or in a complex, may bond to spectators, and not if one of its ligands is their like. Any other bond to one counts as another species, and so as another step. Whether such a layer would form, or last at a process's temperature, isn't tested here. Each reactant and product is at its lowest found, in a cell of its own with the whole layer. But Ru(PhEt)(chd)* was sought by landing the free molecule, so a lower form may lie behind a barrier. A path may pass through such a form, and the values still count from the given one.", "the_layer_alone_in_rev-vdW-DF2": {"copies_by_their_bonds": {"N to 3 Ru": 6}}, "search": "The learned potential PET-MAD began 64 scans, tried tops in 128 further arrangements of the spectators, and refined the lowest. DFT tried 1 of its lowest paths, and a lower one may exist. Moves between sites, of the spectators too, are taken to be faster than the step.", "known_errors": ["Against 15 barriers of small molecules on Ru, Rh, Ir and NiAl, derived from measurements (three are those of functionals that match molecular beams, one of them RPBE), the mean absolute error was 0.41 eV (46% of the mean size) in rev-vdW-DF2, 0.50 (55%) in r²SCAN+rVV10, 0.35 (39%) in optB88-vdW and 0.16 (18%) in RPBE. On average rev-vdW-DF2 put the 7 from the gas 0.56 eV (77%) too low, the 5 splittings on the surface 0.29 eV (31%) too low and the 3 recombinations 0.28 eV (22%) too high. In rev-vdW-DF2, 29 differences between them of over 0.2 eV (0.87 on average) were 58% off, and 86% had the right sign. So rev-vdW-DF2 missed our pass mark (0.2 eV and 25%, with differences under 50% off and 85% right in sign). RPBE met it. Trends between faces are barely tested. No measured case had a halogen, a precursor or a large ligand, or was on Mo or a silicide.", "In all 26 whole reactions that were checked against tabulated enthalpies (of metal halides, carbonyls and RuO₄), all four methods put the way from the gaseous precursor to the film too far uphill, by a mean 1.6 to 1.9 eV a molecule (47% to 57% of the mean size). Their spread doesn't show this error, and how it's shared among the steps is unknown.", "That check is of clean faces. Among spectators only two values were checked, water's binding among O on Ru and CO's barrier to burning among O on Rh (with 0.44 of a layer, against the measured 0.5), and the mean absolute error was 0.18 eV (20% of the mean size) in rev-vdW-DF2, 0.33 (37%) in r²SCAN+rVV10, 0.18 (21%) in optB88-vdW and 0.27 (30%) in RPBE. These are too few for a pass.", "A lower arrangement may exist. A fragment that is no step's reactant has seldom had such a start.", "Of 161 random states and tops on covered faces, a search twice as long from another seed found one lower by over 0.1 eV for 29 (18%), by 1.12 eV at most, and only a higher one for 25. It found one for 1 of the 2 that had none.", "In 14 random cases with no spin in the narrower cells, VASP's r²SCAN+rVV10 gave the saddles' heights over their two ends within 0.008 eV of this program's on average (1.0% of their mean size), and 0.04 eV at worst."], "outcome": "On the lowest proposed path DFT couldn't converge this step's saddle, so the barrier is only an estimate, which may be too high or too low. The top is no stationary point: DFT relaxed it with its reacting coordinates held where PET-MAD's path was highest, and with springs on any other bond within the adsorbate that was about to part. Its distances from the slab were held too, as a first relaxation slid away from that point or was otherwise unsound. ", "in_rev-vdW-DF2": {"apart": {"Ru(PhEt)(chd)*": "C to 1 Ru (×5)"}, "at_the_top": {"bonds_to_the_slab_Å": {"C20–Ru(s)": [2.15], "C22–Ru(s)": [2.24, 2.26, 2.5], "H23–Ru(s)": [1.99], "C32–Ru(s)": [2.29]}, "own_bonds_Å": {"C2–C6": 1.53, "Ru1–C9": 2.49, "C6–C9": 1.51, "Ru1–C10": 2.48, "C9–C10": 1.4, "Ru1–C12": 2.33, "C10–C12": 1.43, "Ru1–C14": 2.26, "C12–C14": 1.41, "Ru1–C16": 2.16, "C14–C16": 1.43, "Ru1–C18": 2.19, "C9–C18": 1.44, "C16–C18": 1.42, "Ru1–C20": 2.38, "Ru1–C22": 2.12, "C20–C22": 1.5, "Ru1–H23": 1.86, "C22–H23": 1.27, "Ru1–C24": 2.06, "C22–C24": 1.51, "C24–C26": 1.52, "C26–C29": 1.53, "C20–C32": 1.49, "C29–C32": 1.53}, "bader_charge_e": -0.35, "bader_charges_e": {"Ru1": 0.57, "C2": 0.02, "C6": 0.05, "C9": -0.04, "C10": -0.08, "C12": -0.09, "C14": -0.07, "C16": -0.08, "C18": -0.09, "C20": -0.27, "C22": -0.32, "C24": -0.15, "C26": 0.04, "C29": 0.04, "C32": -0.1}, "work_function_eV": {"the_layer_alone": 4.18, "with_it": 3.36}, "wavenumbers_cm-1": "18 34 44 68 76 86 109 121 159 188 203 215 231 244 279 289 301 339 369 379 422 443 449 465 498 507 530 584 591 598 614 696 747 759 767 786 788 843 851 855 875 888 892 906 913 955 961 977 987 1001 1009 1021 1035 1053 1058 1065 1108 1123 1137 1148 1160 1164 1247 1250 1268 1274 1289 1306 1324 1334 1367 1374 1393 1416 1429 1437 1442 1445 1463 1489 1512 1610 2869 2878 2890 2897 2912 2917 2927 2932 2953 2971 2993 3013 3066 3085 3091 3102 3109", "to_the_nearest_spectators_Å": ["H31–H(l) 1.72", "H8–H(l) 2.02", "H27–N(l) 2.86"]}}, "notes": ["The clean face's top is no saddle.", "In RPBE the reactant lies above the free molecule at this structure, so barriers and rates from that state mean little there."], "run_times": ["a search for a fragment's layers with the learned potential PET-MAD (162 atoms): 2,599 s on 16 vCPUs (AMD EPYC).", "anneals by molecular dynamics, and relaxations with a learned potential, and not DFT (112 atoms): 93 s on one shared H100.", "relaxations with a learned potential, and not DFT (112 atoms): 1 s on one shared H100.", "rev-vdW-DF2 relaxation of a slab in our DFT code, 4 runs (112 atoms): 84 to 139 s each on 16 vCPUs (AMD EPYC).", "rev-vdW-DF2 single point on a slab in our DFT code, with a search for lower electronic states, 4 runs (112 to 145 atoms): 53 to 1,412 s each on 16 vCPUs (AMD EPYC).", "a search for a fragment's poses with the learned potential PET-MAD (133 atoms): 677 s on 16 vCPUs (AMD EPYC).", "a search for a step's saddles with the learned potential PET-MAD, 2 runs (133 to 145 atoms): 5,981 to 10,226 s each on 16 vCPUs (AMD EPYC, Intel Xeon).", "a search for a fragment's poses among spectators with the learned potential PET-MAD (145 atoms): 406 s on 16 vCPUs (Intel Xeon).", "rev-vdW-DF2 search for a saddle and its ends in our DFT code, with the learned potential PET-MAD choosing the steps, 2 runs (145 atoms): 7,532 to 16,463 s each on 16 vCPUs (AMD EPYC, Intel Xeon).", "r²SCAN+rVV10 single point on a slab in our DFT code, with a search for lower electronic states, 2 runs (112 to 145 atoms): 317 to 636 s each on 16 vCPUs (AMD EPYC).", "optB88-vdW single point on a slab in our DFT code, with a search for lower electronic states, 2 runs (112 to 145 atoms): 142 to 170 s each on 16 vCPUs (AMD EPYC).", "RPBE single point on a slab in our DFT code, with a search for lower electronic states, 2 runs (112 to 145 atoms): 80 to 160 s each on 16 vCPUs (AMD EPYC, Intel Xeon).", "rev-vdW-DF2 relaxation of a held top in our DFT code, with the learned potential PET-MAD choosing the steps, 2 runs (145 atoms): 254 to 299 s each on 16 vCPUs (AMD EPYC).", "rev-vdW-DF2 force constants of an adsorbate by finite differences in our DFT code, 6 runs (145 atoms): 1,310 to 4,293 s each on 16 vCPUs (AMD EPYC, Intel Xeon)."]}